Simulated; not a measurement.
{"formula": "V(PO4)F", "space_group": "C2/c", "property": "effective masses", "method": {"name": "r²SCAN+U without spin–orbit coupling or phonons, as the bare bands' conductivity masses, averaged over each edge's carriers at 300 K", "program": "The DFT code and BoltzTraP2 26.3.1"}, "notes": ["A carrier's mass is the harmonic mean over directions.", "The distance to the next band is the least at one k-point, among the states within 0.1 eV of the edge.", "A density-of-states mass is that of one band with both spins which would hold as many carriers.", "The moments are held in their order, which a real crystal may have lost at 300 K. Another order, even of nearly the same energy, can halve or double a heavy mass.", "Values are capped at 50 mₑ. A heavier mass is only rough, and the interpolation's noise can make it far too light.", "These masses can depend strongly on the U, and with the same U two codes differed by a quarter in one of our tests. Real carriers in such a crystal may hop as small polarons, which are left out.", "Coordinates of k are in the reciprocal axes of the conventional cell.", "The remaining notes are on the crystal's structure and ground state.", "r²SCAN+U can choose the wrong magnetic order, or give one to a crystal that really has none.", "A U can give moments to a compound with one d electron that really has none, as it does the metal SrVO₃, and VO₂, whose ions really pair."], "caution": "Some of these results are doubtful; see the notes after them.", "structure": {"cell": {"a": 7.174, "b": 7.161, "c": 7.151, "beta": 118.05}, "sites": [["V", "4c", 0.25, 0.25, 0], ["P", "4e", 0, 0.1224, 0.25], ["O", "8f", 0.1044, 0.2524, 0.1537], ["O", "8f", 0.1706, 0.0068, 0.426], ["F", "4e", 0, 0.6663, 0.25]], "relaxed_in": "r²SCAN+U (U = 1 eV on V)", "starting_structure": "a calculated one from the Materials Project"}, "values": {"electron_mass_mₑ": 2.6, "electron_masses_by_direction_mₑ": {"at 22° from c": 1.6, "at 22° from the normal to the bc plane": 2.7, "along b": 6.2}, "electron_density_of_states_mass_mₑ": 2.5, "effective_density_of_conduction_states_at_300_K_per_cm3": 9.9e+19, "conduction_bottom_at": "zone-boundary point k = (0.5, 0.5, −0.5)", "distance_to_the_next_conduction_band_of_its_spin_eV": 0.09, "distance_to_the_conduction_bottom_of_the_other_spin_eV": 0.84, "hole_mass_mₑ": 38, "hole_masses_by_direction_mₑ": {"at 30° from the normal to the bc plane": 16, "along b": "over 50", "at 30° from c": "over 50"}, "hole_density_of_states_mass_mₑ": 22, "effective_density_of_valence_states_at_300_K_per_cm3": 2.7e+21, "valence_top_at": "near k = (0, 0.57, 0)", "distance_to_the_next_valence_band_of_its_spin_eV": 0.0, "distance_to_the_valence_top_of_the_other_spin_eV": 0.86}, "ground_state": {"method": "r²SCAN+U", "program": "dft", "energy_above_hull_meV_per_atom": 0, "magnetic_order": "ferromagnetic", "kind_of_order_is_decided_in_this_method": false}, "notes_on_the_results": {"notes": ["The valence band comes within 0.02 eV of its top at the zone-boundary point k = (0.5, 0.5, −0.5) too.", "Holes, whose edge lies at a point near k = (0, 0.57, 0): 15.9 mₑ at 30° from the normal to the bc plane, 98 along b and 150 at 30° from c, with a harmonic mean of 37.7. Their band comes within 0.02 eV of that edge at the zone-boundary point k = (0.5, 0.5, −0.5), where the gap counts as direct. Their density-of-states mass, that of one band with both spins which would hold as many carriers as all their valleys do, is 22.4 mₑ. At the edge's own wavevector, the next band of its spin lies 0.13 eV lower. Among the states within 0.1 eV of the edge, that vertical distance falls to zero. The other spin's edge lies about 0.86 eV lower.", "HSE06 puts the valence top near k = (0.67, 0, −0.67), so the holes' masses may differ from these.", "The gap of these bands, 1.26 eV, is well under HSE06's, 2.85, but HSE06 can overstate the gaps of such compounds, so either may be the nearer.", "The remaining notes are on the crystal's structure and ground state.", "The magnetic order is undecided, since the lowest states are too close to rank with confidence.", "The gap depends on the order: in r²SCAN+U and on the same k-points, another state, with opposed spins and no net moment, has a gap that is 0.11 eV wider."], "on_the_method": {"known_error": "We have no test on magnets or on bands as narrow as its holes', whose masses depend strongly on the functional and the U, and whose real carriers often hop as small polarons."}}, "run_times": {"this_property": ["r²SCAN+U single point with band energies, 6 runs (14 atoms, 384 k-points, spin-polarised): from 24 s (bands at 119 k-points) to 81 s (bands at 320 k-points) on 16 vCPUs, summing to 4.7 min.", "BoltzTraP2, band interpolation and Boltzmann transport (14 atoms, 6 bands, 489 irreducible k-points): 9 s on 4 vCPUs (AMD EPYC).", "Together these used 75 vCPU-minutes."]}}